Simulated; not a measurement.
{"formula": "Mg2Sn", "space_group": "Fm-3m", "property": "relaxed structure and ground state", "method": {"name": "r²SCAN", "program": "dft", "spin_orbit_shift_from": {"band gap": "r²SCAN+SOC", "formation energy": "r²SCAN+SOC"}, "in_general": "The crystal is relaxed with density functional theory in a plane-wave PAW code, using r²SCAN, a meta-GGA functional, with spin. DFT starts from a learned potential's guess (PET-MAD or PET-OMat) where that lies near the starting structure, and from the starting structure too where the guess goes far. A few collinear magnetic orders are tried wherever a moment survives, and the relaxation keeps the starting symmetry unless such an order lowers it. All this is at 0 K, for perfectly ordered crystals, without zero-point energy, spin–orbit coupling, a Hubbard U or long-range dispersion forces."}, "values": {"volume_Å3_per_atom": 25.75, "density_g_per_cm3": 3.6, "formation_energy_eV_per_atom": -0.26, "cohesive_energy_eV_per_atom": 2.49, "band_gap_eV": 0.2, "least_direct_gap_eV": 2.01, "formation_energy_with_spin_orbit_eV_per_atom": -0.262, "band_gap_with_spin_orbit_eV": 0.0, "magnetic_order": "none"}, "structure": {"cell": {"a": 6.761}, "sites": [["Mg", "8c", 0.25, 0.25, 0.25], ["Sn", "4a", 0, 0, 0]], "relaxed_in": "r²SCAN", "starting_structure": "a measured one from the Crystallography Open Database", "before_relaxation": {"space_group": "Fm-3m", "cell": {"a": 6.759}, "sites": [["Mg", "8c", 0.25, 0.25, 0.25], ["Sn", "4a", 0, 0, 0]]}}, "measured": ["Measured at an unlisted temperature: a = 6.759 Å (Brauer and Tiesler, Zeitschrift für anorganische und allgemeine Chemie 262, 319, 1950; COD 1537878). The relaxed volume is 0.1% larger."], "notes_on_the_results": {"notes": ["Relaxed Mg₂Sn: space group Fm-3m, 3 atoms in the primitive cell, 25.75 Å³ per atom, 3.60 g/cm³", "Neighbours: Mg has 4 Sn at 2.93 Å and 6 Mg at 3.38 Å. Sn has 8 Mg at 2.93 Å [cube].", "Formation energy: −0.260 eV per atom, from hcp Mg (space group P6_3/mmc) and grey Sn (space group Fd-3m).", "Magnetism: no moments survive from a start with parallel spins.", "Band gap (r²SCAN): 0.20 eV, indirect, from Γ to X. The least direct gap is 2.01 eV, at L.", "Band gap in r²SCAN, with spin–orbit coupling: none, or at most 0.05 eV. Without it the gap is 0.20 eV.", "In r²SCAN the coupling lowers the formation energy by 0.002 eV per atom, to −0.262."]}, "run_times": {"this_calculation": ["r²SCAN single point, 5 runs (3 atoms): from 1 s (6×6×6 k-mesh, light settings) to 2 s (6×6×6 k-mesh, spin-polarised, light settings) on 4 vCPUs (Intel Xeon), summing to 8 s.", "r²SCAN relaxation (3 atoms, 6×6×6 k-mesh, 3 steps): 3 s on 4 vCPUs (Intel Xeon).", "r²SCAN single point with band energies, 4 runs (3 atoms, 7×7×7 k-mesh): from 2 s (bands at 68 k-points) to 3 s (bands at 4 k-points) on 4 vCPUs (Intel Xeon), summing to 9 s.", "r²SCAN+SOC single point with band energies (3 atoms, 6×6×6 k-mesh, bands at 9 k-points): 5 s on 4 vCPUs (Intel Xeon).", "Together these used 1.7 vCPU-minutes."]}}